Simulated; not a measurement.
{"formula": "VW2Al8", "space_group": "C2/m", "property": "magnetic moments under pressure", "method": {"name": "r²SCAN, from cells of slightly less and more volume with the shape and atoms relaxed, at 0 K", "program": "dft", "known_error": "In our tests of r²SCAN on three strongly magnetic metals, the net moment's fall with pressure was within 12% of the measured one in two of them, but three times too small in YFe₂, and in 29 crystals whose d ln m/d ln V was 1 or more, another meta-GGA found no magnetic order in half, and typically differed by a factor of two in the rest."}, "notes": ["The values leave out spin–orbit coupling."], "caution": "Some of these results are doubtful; see the notes after them.", "values": {"log_moment_slope_with_log_volume": null, "hydrostatic_bulk_modulus_GPa": 141}, "structure": {"cell": {"a": 9.124, "b": 3.654, "c": 9.944, "beta": 101.54}, "sites": [["V", "2a", 0, 0, 0], ["W", "4i", 0.0928, 0, 0.6535], ["Al", "4i", 0.1858, 0, 0.2735], ["Al", "4i", 0.2735, 0, 0.9111], ["Al", "4i", 0.3675, 0, 0.5435], ["Al", "4i", 0.4576, 0, 0.1754]], "relaxed_in": "r²SCAN", "starting_structure": "a guess, made by putting other elements into another crystal's structure, and relaxing or resizing it with learned potentials"}, "ground_state": {"method": "r²SCAN", "program": "dft", "energy_above_hull_meV_per_atom": 19, "magnetic_order": "ferromagnetic"}, "notes_on_the_results": {"notes": ["With 2% less and more volume (steps of 0.02 in ln V), and the shape and atoms relaxed, in the same magnetic order, the pressure changes by +2.95 and −2.69 GPa, which is a bulk modulus of 141 GPa. Each 1% of volume changes a by 0.36%, b by 0.22% and c by 0.39%, and the angles too.", "The integral of the spin density's size, which is 0.11 μB per atom, changes by −35.64% when squeezed and by +16.49% when stretched. Those make no single slope, as where the spin state changes. The squeezed side alone gives a d ln m/d ln V of 17.82 and the stretched side 8.24, and neither counts as a result.", "The remaining notes are on the crystal's structure and ground state.", "DFT often gives a metal weak moments that the real one lacks, so this one's may not be real."]}, "run_times": {"this_property": ["r²SCAN relaxation in a fixed cell, 8 runs (11 atoms, 540 k-points, spin-polarised): from 19 s (2 steps) to 48 s (5 steps) on 16 vCPUs (AMD EPYC), summing to 4.4 min."]}}